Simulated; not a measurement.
{"guest": "Co", "face": "Cu(100)", "about": "Co in place of Cu, from the face inwards. That bears on whether it gathers at the face of a growing film of Cu, or is buried in it.", "method": "Plane-wave PAW DFT in VASP 6.6.1, with its usual datasets at 450 eV. rev-vdW-DF2 made the structures, from the proposals of the learned potential PET-MAD. RPBE, BEEF-vdW and r²SCAN+rVV10 are single points on those, with all lengths scaled to each one's own lattice. The face is an ideal one, in a small cell with no other defect, and energies are electronic unless they say otherwise. The slab is Cu63, 10.8 Å thick with its lowest 18 atoms held, in a cell of 0.59 nm² by 24.3 Å. Its k-mesh is 3×3 for structures and 7×7 for energies, which are extrapolated from a Gaussian smearing of 0.2 eV, and have a dipole correction. The guest's runs have spin, starting with a moment on the guest or from another method's orbitals, and rev-vdW-DF2's nonlocal term has its form for spin. Against rev-vdW-DF2's, lengths are +2.0% in RPBE, +1.6% in BEEF-vdW, -1.0% in r²SCAN+rVV10. The guest is counted from ferromagnetic solid Co, and the atom that it replaces from solid Cu.", "search": "One Cu atom was replaced in each of 4 of its planes. At each site, PET-MAD relaxed 32 starts up to 1.5 Å off the site, and DFT the lowest one or two that stayed within 2.4 Å of it and left the other atoms on theirs. Any structure in which whole planes of the film had slid was set aside, even if lower, since these values are for the unfaulted film. The guest may be lower between the atoms, on top of the face, or where a neighbour has filled the site, none of which is sought here, and nor is any barrier.", "known_errors": ["Our check against measurements, mostly quoted ones, had only lone atoms in pure metals, with no halogen and only two on a lattice site. It added the interstitials' zero-point energies. For the deepest H's energy against the enthalpy of solution in the bulk, in 14 cases (H), rev-vdW-DF2 was off by a mean 0.11 eV (24% of their mean size), and by 21% in the changes between them, which met our mark. The first figure is 42% in RPBE, 52% in BEEF-vdW and 23% in r²SCAN+rVV10. For the face's state against the deepest, beside the enthalpy of segregation, in 15 cases (C, S, Si and H), rev-vdW-DF2 was off by a mean 0.29 eV (23% of their mean size), and by 56% in the changes between them, which missed our mark. The first figure is 25% in RPBE, 25% in BEEF-vdW and 30% in r²SCAN+rVV10. Those on a lattice site were off by 0.70 eV (50%) and 0.75 eV (79%), against measurements that we had marked beforehand as weak.", "In random samples, the differences between a case's states and tops moved by a mean 0.01 eV (1% of their mean size) and at most 0.10 eV, in 174 cases, with two more k-points each way in rev-vdW-DF2. Lone atoms' formation energies then moved by a mean 0.01 eV (1% of their mean size) and at most 0.14 eV, in 171 cases. The Bader charges' grid wasn't tested.", "Our DFT code, a second code with its own datasets, differed on the energies between states and tops by a mean 0.02 eV (1% of their mean size) and at most 0.14 eV, in 122 cases, and in r²SCAN+rVV10 by a mean 0.02 eV (1% of their mean size) and at most 0.15 eV, in 122 cases. It didn't repeat the formation energies.", "On lattice sites, a larger slab moved those differences in rev-vdW-DF2 by a mean 0.11 eV (13% of their mean size) and at most 0.53 eV, in 18 cases, and the formation energies by a mean 0.09 eV (5% of their mean size) and at most 0.59 eV, in 20 cases.", "Between the atoms, a larger slab moved those differences in rev-vdW-DF2 by a mean 0.08 eV (4% of their mean size) and at most 0.37 eV, in 9 cases, and the formation energies by a mean 0.05 eV (4% of their mean size) and at most 0.20 eV, in 9 cases.", "With three times the starts, on the same potential, 1 of 119 states and 1 of 15 tops were new or over 0.05 eV lower."], "sites": [{"site_under_the_outermost_atoms_Å": 0.0, "the_guest_lies": "in the site", "formation_energy_eV": {"rev-vdW-DF2": 1.08, "RPBE": 0.93, "BEEF-vdW": 0.97, "r²SCAN+rVV10": 0.65, "range": "0.43 eV, 47% of their mean size", "signs": "agree"}, "energy_over_that_at_5.4_Å_eV": {"rev-vdW-DF2": 0.45, "RPBE": 0.31, "BEEF-vdW": 0.34, "r²SCAN+rVV10": 0.11, "range": "0.34 eV, 112% of their mean size", "signs": "agree"}, "in_rev-vdW-DF2": {"move_off_the_site_Å": 0.03, "height_over_the_clean_face's_outermost_atoms_Å": -0.03, "nearest_neighbours_Å": {"Cu": [2.49, 2.49, 2.49, 2.49, 2.53, 2.53, 2.53, 2.53]}, "bader_charge_e": 0.08, "largest_move_of_a_film_atom_Å": 0.03, "change_of_the_cell's_moment_μB": 1.6, "it_and_its_neighbours_Å": "Co 0.00 0.00 -0.03; Cu 1.28 1.28 -1.74; Cu 1.28 -1.28 -1.74; Cu -1.28 1.28 -1.74; Cu -1.28 -1.28 -1.75; Cu -2.53 0.00 0.03; Cu 0.00 -2.53 0.03; Cu 2.53 0.00 0.03; Cu 0.00 2.53 0.03"}}, {"site_under_the_outermost_atoms_Å": 1.8, "the_guest_lies": "in the site", "formation_energy_eV": {"rev-vdW-DF2": 0.64, "RPBE": 0.62, "BEEF-vdW": 0.65, "r²SCAN+rVV10": 0.55, "range": "0.10 eV, 16% of their mean size", "signs": "agree"}, "energy_over_that_at_5.4_Å_eV": {"rev-vdW-DF2": 0.02, "RPBE": 0.01, "BEEF-vdW": 0.02, "r²SCAN+rVV10": 0.01, "range": "0.01 eV, of values near zero", "signs": "too near zero to tell"}, "in_rev-vdW-DF2": {"move_off_the_site_Å": 0.01, "height_over_the_clean_face's_outermost_atoms_Å": -1.74, "nearest_neighbours_Å": {"Cu": [2.49, 2.49, 2.49, 2.49, 2.54, 2.54, 2.54, 2.54, 2.55, 2.55, 2.55, 2.55]}, "bader_charge_e": 0.05, "largest_move_of_a_film_atom_Å": 0.02, "change_of_the_cell's_moment_μB": 1.1, "it_and_its_neighbours_Å": "Co 0.00 0.00 -1.74; Cu -1.27 -1.27 -0.02; Cu 1.27 1.27 -0.02; Cu 1.27 -1.27 -0.02; Cu -1.27 1.27 -0.02; Cu 0.00 2.54 -1.76; Cu -2.54 0.00 -1.76; Cu 0.00 -2.54 -1.76; Cu 2.54 0.00 -1.76; Cu 1.27 1.27 -3.55; Cu -1.27 1.27 -3.55; Cu 1.27 -1.27 -3.55; Cu -1.27 -1.27 -3.55"}}, {"site_under_the_outermost_atoms_Å": 3.6, "the_guest_lies": "in the site", "formation_energy_eV": {"rev-vdW-DF2": 0.65, "RPBE": 0.63, "BEEF-vdW": 0.64, "r²SCAN+rVV10": 0.54, "range": "0.11 eV, 18% of their mean size", "signs": "agree"}, "energy_over_that_at_5.4_Å_eV": {"rev-vdW-DF2": 0.02, "RPBE": 0.02, "BEEF-vdW": 0.02, "r²SCAN+rVV10": 0.0, "range": "0.02 eV, of values near zero", "signs": "too near zero to tell"}, "in_rev-vdW-DF2": {"move_off_the_site_Å": 0.03, "height_over_the_clean_face's_outermost_atoms_Å": -3.58, "nearest_neighbours_Å": {"Cu": [2.52, 2.52, 2.52, 2.52, 2.54, 2.54, 2.54, 2.54, 2.55, 2.55, 2.55, 2.55]}, "bader_charge_e": 0.03, "largest_move_of_a_film_atom_Å": 0.02, "change_of_the_cell's_moment_μB": 1.1, "it_and_its_neighbours_Å": "Co 0.00 0.00 -3.58; Cu -1.27 -1.27 -5.35; Cu -1.27 1.27 -5.36; Cu 1.27 -1.27 -5.36; Cu 1.27 1.27 -5.36; Cu 0.00 2.54 -3.56; Cu 2.54 0.00 -3.56; Cu 0.00 -2.54 -3.56; Cu -2.54 0.00 -3.56; Cu -1.26 -1.26 -1.77; Cu 1.27 1.27 -1.77; Cu -1.27 1.27 -1.77; Cu 1.27 -1.27 -1.77"}}, {"site_under_the_outermost_atoms_Å": 5.4, "the_guest_lies": "in the site", "formation_energy_eV": {"rev-vdW-DF2": 0.62, "RPBE": 0.62, "BEEF-vdW": 0.63, "r²SCAN+rVV10": 0.54, "range": "0.09 eV, 15% of their mean size", "signs": "agree"}, "in_rev-vdW-DF2": {"move_off_the_site_Å": 0.01, "height_over_the_clean_face's_outermost_atoms_Å": -5.37, "nearest_neighbours_Å": {"Cu": [2.53, 2.53, 2.53, 2.53, 2.53, 2.53, 2.53, 2.53, 2.53, 2.53, 2.53, 2.53]}, "bader_charge_e": 0.03, "largest_move_of_a_film_atom_Å": 0.03, "change_of_the_cell's_moment_μB": 1.1, "it_and_its_neighbours_Å": "Co 0.00 0.00 -5.37; Cu 1.27 1.27 -7.16; Cu -1.27 -1.27 -7.16; Cu 1.27 -1.27 -7.16; Cu -1.27 1.27 -7.16; Cu 1.27 -1.27 -3.58; Cu -1.27 -1.27 -3.58; Cu 1.27 1.27 -3.58; Cu -1.27 1.27 -3.58; Cu 2.53 0.00 -5.37; Cu 0.00 -2.53 -5.37; Cu -2.53 0.00 -5.37; Cu 0.00 2.53 -5.37"}}], "run_times": ["rev-vdW-DF2 single points on a crystal at several volumes in VASP, 2 runs (1 to 2 atoms): 406 to 432 s each on 16 vCPUs (AMD EPYC).", "RPBE single points on a crystal at several volumes in VASP, 2 runs (1 to 2 atoms): 24 to 76 s each on 16 vCPUs (AMD EPYC).", "BEEF-vdW single points on a crystal at several volumes in VASP, 2 runs (1 to 2 atoms): 333 to 399 s each on 16 vCPUs (AMD EPYC).", "r²SCAN+rVV10 single points on a crystal at several volumes in VASP, 2 runs (1 to 2 atoms): 81 to 214 s each on 16 vCPUs (AMD EPYC).", "a search with the learned potential PET-MAD, 5 runs (63 atoms): 48 to 132 s each on 16 vCPUs (AMD EPYC, Intel Xeon).", "rev-vdW-DF2 relaxation of a slab in VASP, with the learned potential PET-MAD choosing the steps, 6 runs (63 atoms): 699 to 3,752 s each on 16 vCPUs (AMD EPYC, Intel Xeon).", "rev-vdW-DF2 single point on a slab in VASP, with Bader's charges by critic2, 5 runs (63 atoms): 1,488 to 10,507 s each on 16 vCPUs (AMD EPYC, Intel Xeon).", "RPBE, BEEF-vdW and r²SCAN+rVV10 single points on a slab in VASP, 3 runs (63 atoms): 5,183 to 34,883 s each on 16 vCPUs (AMD EPYC).", "rev-vdW-DF2 test for spin in VASP (63 atoms): 1,705 s on 16 vCPUs (AMD EPYC).", "a run of VASP, with no result as it ran out of memory, 2 runs: 38,513 to 46,404 s each on 16 vCPUs (AMD EPYC, Intel Xeon).", "RPBE, BEEF-vdW and r²SCAN+rVV10 single points on a slab in VASP, 2 runs (63 atoms): 11,104 to 43,881 s each on 32 vCPUs (Intel Xeon).", "rev-vdW-DF2 single point on a slab in VASP, as a second start for a guest's moment, 3 runs (63 atoms): 3,761 to 7,551 s each on 32 vCPUs (AMD EPYC).", "RPBE single point on a slab in VASP, as a second start for a guest's moment, 2 runs (63 atoms): 3,999 to 7,857 s each on 32 vCPUs (AMD EPYC).", "BEEF-vdW single point on a slab in VASP, as a second start for a guest's moment, 2 runs (63 atoms): 3,431 to 4,689 s each on 32 vCPUs (AMD EPYC, Intel Xeon).", "r²SCAN+rVV10 single point on a slab in VASP, as a second start for a guest's moment (63 atoms): 10,014 s on 32 vCPUs (Intel Xeon)."]}